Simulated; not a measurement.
{"formula": "Sc3Zn7Al2", "space_group": "R-3m", "property": "relaxed structure and formation energy", "method": {"name": "r²SCAN", "program": "dft", "known_error": "On alloys and other crystals with few anions or none in our tests, it missed measured formation enthalpies by 0.05 eV per atom and volumes by 1.5% on average. Its competing phases and elements may have used any of our builds. Put on one zero, their energies agreed within 0.13 meV per atom in nine of ten, but about one magnetic run in fifty ended in another state."}, "notes": ["A learned potential took the relaxation's first steps, and DFT finished it. No distortion of lower symmetry was looked for, except any that an order of spins or orbitals brings, so the crystal may be unstable against one.", "The hull is built from a list of measured and predicted phases of these elements, in the same method. Most of those were relaxed by a learned potential and then loosely by DFT, which in a few left the potential's cell as it was.", "In our tests the cohesive energies of 22 transition metals missed by 0.4 eV per atom on average, and a compound carries its elements' errors in proportion.", "The states at the Fermi level are averaged over about 0.1 eV.", "A label such as Sc1 counts that element's sites, in the structure's order.", "The formation energy is relative to hcp Sc (ferromagnetic in r²SCAN, unlike the real metal; the moments lower that metal by about 40 meV per Sc atom), hcp Zn and fcc Al.", "Our list of phases has no other structure of this formula, so none was compared."], "caution": "Some of these results are doubtful; see the notes after them.", "structure": {"cell": {"a": 5.221, "c": 24.937}, "sites": [["Sc", "3a", 0, 0, 0], ["Sc", "6c", 0, 0, 0.1425], ["Zn", "3b", 0, 0, 0.5], ["Zn", "18h", 0.1635, 0.8365, 0.2484], ["Al", "6c", 0, 0, 0.3344]], "relaxed_in": "r²SCAN", "before_relaxation": {"source": "a calculated one from the Alexandria database", "space_group": "R-3m", "cell": {"a": 5.279, "c": 25.181}, "sites": [["Sc", "3a", 0, 0, 0], ["Sc", "6c", 0, 0, 0.1424], ["Zn", "3b", 0, 0, 0.5], ["Zn", "18h", 0.1632, 0.8368, 0.2482], ["Al", "6c", 0, 0, 0.3345]]}}, "values": {"formation_energy_eV_per_atom": -0.336, "energy_above_hull_meV_per_atom": 53, "cohesive_energy_eV_per_atom": 2.8, "band_gap_eV": 0.0, "states_at_fermi_level_per_eV_per_atom": 0.62, "unenhanced_sommerfeld_coefficient_mJ_per_K2_per_mol_of_atoms": 1.46, "density_g_per_cm3": 5.47, "volume_Å3_per_atom": 16.35, "magnetic_order": "antiferromagnetic", "kind_of_order_is_decided_in_this_method": false, "net_moment_μB_per_formula_unit": 0.0, "dimensions_of_bonding": 3, "is_polar": false, "nearest_neighbours_Å": {"Zn–Zn": 2.55, "Zn–Al": 2.59, "Sc–Zn": 2.98, "Sc–Al": 3.01}, "neighbours": {"Sc1": "6 Al at 3.01 Å, 12 Zn at 3.36 Å and 2 Sc at 3.55 Å", "Sc2": "12 Zn (6 at 2.98, 3 at 3.03 and 3 at 3.07 Å) and 4 Sc (3 at 3.25 and 1 at 3.55 Å)", "Zn1": "6 Zn at 2.55 Å and 6 Sc at 3.07 Å [icosahedron]", "Zn2": "5 Zn (1 at 2.55, 2 at 2.56 and 2 at 2.66 Å), 2 Al at 2.59 and 2.61 Å and 5 Sc (2 at 2.98, 1 at 3.03 and 2 at 3.36 Å) [icosahedron]", "Al": "6 Zn (3 at 2.59 and 3 at 2.61 Å), 3 Sc at 3.01 Å and 3 Al at 3.02 Å"}, "lowest_mixture_of_other_formulas": [{"formula": "ScZn3", "space_group": "Pnma", "share_of_atoms": 0.733, "formation_energy_eV_per_atom": -0.359, "structure_is_by_analogy": true}, {"formula": "Sc2ZnAl5", "space_group": "Pbam", "share_of_atoms": 0.267, "formation_energy_eV_per_atom": -0.47, "structure_is_by_analogy": true}], "energy_above_that_mixture_meV_per_atom": 53}, "notes_on_the_results": {"notes": ["The magnetic order is undecided, since the lowest states are too close to rank with confidence. DFT often gives a metal weak moments that the real one lacks, so this one's may not be real."]}, "run_times": {"relaxation_and_ground_state": ["The learned potential PET-MAD, first guess at the structure, which DFT may not use (12 atoms): 10 s on 4 vCPUs (AMD EPYC).", "r²SCAN single point, 6 runs (12 atoms): from 10 s (196 k-points, light settings) to 25 s (200 k-points, spin-polarised, light settings) on 4 vCPUs (AMD EPYC), summing to 1.8 min.", "r²SCAN single point, 9 runs (spin-polarised): from 10 s (24 atoms, 98 k-points, light settings) to 80 s (24 atoms, 100 k-points, light settings) on 16 vCPUs (AMD EPYC), summing to 4.0 min.", "r²SCAN relaxation (12 atoms, 196 k-points, spin-polarised, 5 steps): 16 s on 16 vCPUs (AMD EPYC).", "r²SCAN single point with band energies (24 atoms, 256 k-points, bands at 193 k-points, spin-polarised): 1.9 min on 16 vCPUs (AMD EPYC).", "Together these used 1.8 vCPU-hours."]}}